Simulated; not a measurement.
{"formula": "Li6TeO6", "space_group": "R-3", "property": "shifts of the vibrations at Γ with pressure", "method": {"name": "harmonic modes at Γ, from force constants by perturbation theory in r²SCAN, in cells with 2% less and more volume, with the shape and atoms relaxed", "program": "The DFT code, with our own scripts for the modes and their slopes", "known_error": "In our tests on 14 insulators without moments, half of 62 measured slopes, all under 10 cm⁻¹ per GPa, were met within 0.4, and nine in ten within 1.1."}, "notes": ["A Grüneisen parameter is −d ln ν/d ln V, and a slope is that times the frequency over the bulk modulus, both at zero pressure and 0 K.", "In our tests, two codes' Grüneisen parameters differed by up to 0.15 for lines above 170 cm⁻¹, and mostly by up to 0.4 for those from 90 to 150, and none under 90 was compared. For a line near 90 cm⁻¹ that pressure softens fast, they were −5.9 and −4.4.", "Polar modes are taken at their transverse frequencies.", "The values leave out spin–orbit coupling.", "The remaining notes are on the crystal's structure and ground state.", "The gap in r²SCAN is typically 20 to 30% too narrow, by our tests."], "caution": "The crystal's structure or ground state is in some doubt; see the notes after the results.", "structure": {"cell": {"a": 7.889, "c": 6.96}, "sites": [["Li", "18f", 0.0272, 0.2685, 0.6731], ["Te", "3a", 0, 0, 0], ["O", "18f", 0.0642, 0.225, 0.1592]], "relaxed_in": "r²SCAN", "starting_structure": "a measured one from the Crystallography Open Database"}, "values": {"highest_mode_slope_cm-1_per_GPa": 4.9, "highest_mode_gruneisen_parameter": 0.35, "least_gruneisen_parameter_of_modes_from_50_cm-1": null, "modes": [{"frequency_cm-1": 122, "symmetry": "Ag", "allowed_in": "Raman", "gruneisen_parameter": null, "slope_cm-1_per_GPa": null, "kinetic_energy_and_motion": "O 53%, Li 47%"}, {"frequency_cm-1": 200, "symmetry": "Eu", "allowed_in": "infrared", "gruneisen_parameter": null, "slope_cm-1_per_GPa": null, "kinetic_energy_and_motion": "Li 86%"}, {"frequency_cm-1": 223, "symmetry": "Eg", "allowed_in": "Raman", "gruneisen_parameter": null, "slope_cm-1_per_GPa": null, "kinetic_energy_and_motion": "O 84%, Li 16%; turns TeO₆ groups"}, {"frequency_cm-1": 257, "symmetry": "Au", "allowed_in": "infrared", "gruneisen_parameter": null, "slope_cm-1_per_GPa": null, "kinetic_energy_and_motion": "Li 50%, O 44%"}, {"frequency_cm-1": 308, "symmetry": "Eg", "allowed_in": "Raman", "gruneisen_parameter": null, "slope_cm-1_per_GPa": null, "kinetic_energy_and_motion": "Li 84%, O 16%"}, {"frequency_cm-1": 309, "symmetry": "Au", "allowed_in": "infrared", "gruneisen_parameter": 0.31, "slope_cm-1_per_GPa": 1.9, "kinetic_energy_and_motion": "Li 66%, Te 25%"}, {"frequency_cm-1": 337, "symmetry": "Ag", "allowed_in": "Raman", "gruneisen_parameter": null, "slope_cm-1_per_GPa": null, "kinetic_energy_and_motion": "Li 56%, O 44%"}, {"frequency_cm-1": 348, "symmetry": "Eu", "allowed_in": "infrared", "gruneisen_parameter": null, "slope_cm-1_per_GPa": null, "kinetic_energy_and_motion": "O 64%, Te 20%, Li 16%; bends TeO₆ groups"}, {"frequency_cm-1": 361, "symmetry": "Au", "allowed_in": "infrared", "gruneisen_parameter": null, "slope_cm-1_per_GPa": null, "kinetic_energy_and_motion": "Li 51%, O 48%"}, {"frequency_cm-1": 363, "symmetry": "Eu", "allowed_in": "infrared", "gruneisen_parameter": 0.15, "slope_cm-1_per_GPa": 1.1, "kinetic_energy_and_motion": "O 57%, Li 31%; bends TeO₆ groups"}, {"frequency_cm-1": 371, "symmetry": "Ag", "allowed_in": "Raman", "gruneisen_parameter": 1.07, "slope_cm-1_per_GPa": 7.8, "kinetic_energy_and_motion": "Li 88%"}, {"frequency_cm-1": 430, "symmetry": "Ag", "allowed_in": "Raman", "gruneisen_parameter": 0.87, "slope_cm-1_per_GPa": 7.4, "kinetic_energy_and_motion": "O 77%, Li 23%; bends TeO₆ groups"}, {"frequency_cm-1": 448, "symmetry": "Eg", "allowed_in": "Raman", "gruneisen_parameter": null, "slope_cm-1_per_GPa": null, "kinetic_energy_and_motion": "Li 87%"}, {"frequency_cm-1": 474, "symmetry": "Eg", "allowed_in": "Raman", "gruneisen_parameter": 0.31, "slope_cm-1_per_GPa": 2.9, "kinetic_energy_and_motion": "O 71%, Li 29%; bends TeO₆ groups"}, {"frequency_cm-1": 478, "symmetry": "Au", "allowed_in": "infrared", "gruneisen_parameter": null, "slope_cm-1_per_GPa": null, "kinetic_energy_and_motion": "Li 62%, O 38%"}, {"frequency_cm-1": 479, "symmetry": "Eu", "allowed_in": "infrared", "gruneisen_parameter": 0.62, "slope_cm-1_per_GPa": 5.8, "kinetic_energy_and_motion": "Li 65%, O 34%"}, {"frequency_cm-1": 513, "symmetry": "Au", "allowed_in": "infrared", "gruneisen_parameter": 0.88, "slope_cm-1_per_GPa": 8.9, "kinetic_energy_and_motion": "Li 54%, O 37%"}, {"frequency_cm-1": 531, "symmetry": "Ag", "allowed_in": "Raman", "gruneisen_parameter": 0.31, "slope_cm-1_per_GPa": 3.2, "kinetic_energy_and_motion": "Li 86%"}, {"frequency_cm-1": 538, "symmetry": "Eg", "allowed_in": "Raman", "gruneisen_parameter": null, "slope_cm-1_per_GPa": null, "kinetic_energy_and_motion": "Li 71%, O 29%"}, {"frequency_cm-1": 557, "symmetry": "Eu", "allowed_in": "infrared", "gruneisen_parameter": null, "slope_cm-1_per_GPa": null, "kinetic_energy_and_motion": "Li 80%, O 17%"}, {"frequency_cm-1": 619, "symmetry": "Au", "allowed_in": "infrared", "gruneisen_parameter": 0.89, "slope_cm-1_per_GPa": 10.8, "kinetic_energy_and_motion": "O 87%; stretches Te–O antisymmetrically"}, {"frequency_cm-1": 633, "symmetry": "Eu", "allowed_in": "infrared", "gruneisen_parameter": 0.37, "slope_cm-1_per_GPa": 4.6, "kinetic_energy_and_motion": "O 81%; stretches Te–O antisymmetrically"}, {"frequency_cm-1": 634, "symmetry": "Eg", "allowed_in": "Raman", "gruneisen_parameter": 0.42, "slope_cm-1_per_GPa": 5.3, "kinetic_energy_and_motion": "O 87%; stretches Te–O antisymmetrically"}, {"frequency_cm-1": 702, "symmetry": "Ag", "allowed_in": "Raman", "gruneisen_parameter": 0.35, "slope_cm-1_per_GPa": 4.9, "kinetic_energy_and_motion": "O 100%; stretches Te–O symmetrically"}], "bulk_modulus_GPa": 51, "percent_change_of_axes_for_1_percent_of_volume": {"a": 0.28, "c": 0.44}}, "ground_state": {"method": "r²SCAN", "program": "dft", "energy_above_hull_meV_per_atom": 0, "magnetic_order": "none"}, "notes_on_the_results": {"notes": ["The lines at 122, 200, 223, 257, 308, 337, 348, 361, 448, 478, 538 and 557 cm⁻¹ move too unevenly on the two sides to have a single slope. Squeezing and stretching give Grüneisen parameters of 11.35 and 6.61 at 122 cm⁻¹; 1.03 and −3.70 at 200 cm⁻¹; 1.65 and 0.18 at 223 cm⁻¹; 0.84 and −1.36 at 257 cm⁻¹; 0.58 and −0.11 at 308 cm⁻¹; 0.09 and −0.77 at 337 cm⁻¹; 0.06 and −0.41 at 348 cm⁻¹; −0.29 and −1.22 at 361 cm⁻¹; 0.31 and −0.18 at 448 cm⁻¹; 0.30 and −0.05 at 478 cm⁻¹; 0.16 and −0.30 at 538 cm⁻¹; 0.20 and −0.16 at 557 cm⁻¹. Any other figure for such a line is the mean of the two sides', and counts as no value.", "A separate calculation of its harmonic spectrum, by frozen waves, found no imaginary mode at its own wavevectors.", "The remaining notes are on the crystal's structure and ground state.", "Learned potentials relaxed some other structures of this formula and put them higher, and DFT didn't calculate them, so one may still be lower."]}, "run_times": {"this_property": ["r²SCAN relaxation in a fixed cell, 5 runs (13 atoms, 325 k-points): from 7 s (2 steps) to 12 s (5 steps) on 16 vCPUs (AMD EPYC), summing to 50 s.", "r²SCAN DFPT Γ-point phonons with their ground state, 3 runs (13 atoms, 100 k-points): 7 to 22 s each on 16 vCPUs, summing to 41 s.", "Together these used 24 vCPU-minutes."]}}